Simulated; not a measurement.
{"formula": "PbRh3O6", "space_group": "Cmmm", "property": "relaxed structure and formation energy", "method": {"name": "r²SCAN", "program": "dft", "known_error": "On oxides and halides in our tests, it missed measured formation enthalpies by 0.07 eV per atom and volumes by 1% on average. Its competing phases and elements may have used any of our builds. Put on one zero, their energies agreed within 0.13 meV per atom in nine of ten, but about one magnetic run in fifty ended in another state."}, "notes": ["A learned potential took the relaxation's first steps, and DFT finished it. No distortion of lower symmetry was looked for, except any that an order of spins or orbitals brings, so the crystal may be unstable against one.", "The values with spin–orbit coupling rest on a further run, with no atom moved and the spins started along c. All the others leave it out. In our tests on four compounds of Pb, formation energies lay 0.12 eV per atom below measured enthalpies on average without the coupling, and 0.03 below with it.", "The hull is built from a list of measured and predicted phases of these elements, in the same method. Most of those were relaxed by a learned potential and then loosely by DFT, which in a few left the potential's cell as it was.", "In our tests the cohesive energies of 22 transition metals missed by 0.4 eV per atom on average, and a compound carries its elements' errors in proportion.", "Without spin–orbit coupling, which lowers free atoms of Tl, Pb, Bi and Po, the cohesive energy is too high.", "The states at the Fermi level are averaged over about 0.1 eV.", "A label such as Rh1 counts that element's sites, in the structure's order.", "The formation energy is relative to fcc Pb, fcc Rh and O₂ molecules.", "Our list of phases has no other structure of this formula, so none was compared.", "Without a U, r²SCAN can turn an insulating oxide or halide with moments into a metal.", "r²SCAN can give a metal moments that are too large, or that the real one lacks, and can choose the wrong order."], "caution": "Some of these results are doubtful; see the notes after them.", "structure": {"cell": {"a": 7.202, "b": 10.24, "c": 3.163}, "sites": [["Pb", "2a", 0, 0, 0], ["Rh", "2b", 0.5, 0, 0], ["Rh", "4f", 0.25, 0.25, 0.5], ["O", "4j", 0, 0.1697, 0.5], ["O", "8p", 0.201, 0.3696, 0]], "relaxed_in": "r²SCAN", "before_relaxation": {"source": "a calculated one from the Alexandria database", "space_group": "Cmmm", "cell": {"a": 7.292, "b": 10.399, "c": 3.211}, "sites": [["Pb", "2a", 0, 0, 0], ["Rh", "2b", 0.5, 0, 0], ["Rh", "4f", 0.25, 0.25, 0.5], ["O", "4j", 0, 0.171, 0.5], ["O", "8p", 0.2006, 0.3699, 0]]}}, "values": {"formation_energy_eV_per_atom": -1.01, "energy_above_hull_meV_per_atom": 11, "cohesive_energy_eV_per_atom": 4.63, "band_gap_eV": 0.0, "states_at_fermi_level_per_eV_per_atom": 0.28, "unenhanced_sommerfeld_coefficient_mJ_per_K2_per_mol_of_atoms": 0.66, "density_g_per_cm3": 8.71, "volume_Å3_per_atom": 11.66, "magnetic_order": "ferromagnetic", "kind_of_order_is_decided_in_this_method": false, "net_moment_μB_per_formula_unit": 0.3, "formation_energy_with_spin_orbit_eV_per_atom": -0.986, "band_gap_with_spin_orbit_eV": 0.0, "states_at_fermi_level_with_spin_orbit_per_eV_per_atom": 0.3, "dimensions_of_bonding": 3, "is_polar": false, "nearest_neighbours_Å": {"Rh–O": 1.97, "Pb–O": 2.35}, "neighbours": {"Pb": "8 O (4 at 2.35 and 4 at 2.53 Å) and 2 Pb at 3.16 Å", "Rh1": "4 O at 1.97 Å [RhO₄ square, angles 85 to 95°]", "Rh2": "6 O (2 at 1.98 and 4 at 2.03 Å) [RhO₆ octahedron, angles 78 to 102°]", "O1": "2 Rh at 1.98 Å (131° apart) and 2 Pb at 2.35 Å", "O2": "3 Rh (1 at 1.97 and 2 at 2.03 Å) and 1 Pb at 2.53 Å"}, "shortest_distances_of_other_pairs_Å": {"Rh–Rh": 3.16, "Pb–Rh": 3.51}, "lowest_mixture_of_other_formulas": [{"formula": "Pb3Rh7O15", "space_group": "P6_3/mcm", "share_of_atoms": 0.833, "formation_energy_eV_per_atom": -1.046, "structure_is_from": "the Materials Project"}, {"formula": "Rh2O3", "space_group": "Pbcn", "share_of_atoms": 0.167, "formation_energy_eV_per_atom": -0.894, "structure_is_from": "the Materials Project"}], "energy_above_that_mixture_meV_per_atom": 11}, "notes_on_the_results": {"notes": ["Another state ties with parallel spins, which are shown by convention.", "Through its 8 O, Pb shares edges with 2 Pb and 10 Rh. Through its 4 O, Rh1 shares edges with 2 Pb, and corners with 8 Rh (Rh–O–Rh 122°). Through its 6 O, Rh2 shares edges with 4 Pb and 2 Rh, and corners with 6 Rh (Rh–O–Rh 122 to 131°).", "The relaxed crystal is itself among the listed phases, one from Alexandria.", "The magnetic order is undecided, since the lowest states are too close to rank with confidence.", "Its electrons could fill whole bands, but these overlap the next by at least 1.10 eV."]}, "run_times": {"relaxation_and_ground_state": ["The learned potential PET-MAD, first guess at the structure, which DFT may not use (10 atoms): 10 s on 4 vCPUs (AMD EPYC).", "r²SCAN single point, 5 runs (10 atoms): from 6 s (105 k-points, spin-polarised) to 14 s (384 k-points, spin-polarised, light settings) on 4 vCPUs (AMD EPYC), summing to 46 s.", "r²SCAN single point, 8 runs (spin-polarised): from 6 s (20 atoms, 128 k-points, light settings) to 19 s (20 atoms, 192 k-points, light settings) on 16 vCPUs, summing to 89 s.", "r²SCAN relaxation, 3 runs (spin-polarised): from 8 s (10 atoms, 336 k-points, 6 steps) to 47 s (20 atoms, 384 k-points, 5 steps) on 16 vCPUs, summing to 67 s.", "r²SCAN single point with band energies (10 atoms, 768 k-points, bands at 322 k-points, spin-polarised): 20 s on 16 vCPUs (Intel Xeon).", "r²SCAN single point with density of states (10 atoms, 150 k-points, 1,200-point k-mesh for the density of states, spin-polarised): 9 s on 16 vCPUs (Intel Xeon).", "r²SCAN+SOC single point with density of states (10 atoms, 150 k-points, 1,200-point k-mesh for the density of states): 20 s on 16 vCPUs (AMD EPYC).", "Together these used 58 vCPU-minutes."]}}